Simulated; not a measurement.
{"formula": "SrCaP2", "space_group": "P-62m", "property": "point defect", "of": {"defect": "Sr vacancy"}, "method": {"name": "HSE06 supercell at one k-point, with the atoms held where r²SCAN+rVV10 left them after a search in PBEsol, and corrected for its size", "program": "VASP 6.6.1, with our DFT code for the band gap and the permittivities, and pydefect 0.10.1 for the correction"}, "notes": ["Charges from +2 to −2 were calculated, in a supercell of 48 atoms whose images lie 9.8 Å apart. There, at one mean-value k-point, away from Γ, VASP relaxed eleven defect structures with PBEsol, and then, with r²SCAN+rVV10, the best at each charge that the defect held. A relaxation stops, often at its first step in the second functional, once it is predicted to gain under 4 meV more in the first or 8 meV in the second, and that gain is counted. One that runs out of steps may have up to 50 meV left. The size correction (after Kumagai and Oba) uses a static permittivity of 9.7 to 14.4 by axis.", "Each charge's spin was chosen at a k-point that splits degenerate levels, and in PBEsol unless another came close there, so a higher one may be the true one."], "caution": "Some of these results are doubtful; see the notes after them.", "structure": {"cell": {"a": 7.794, "c": 5.924}, "sites": [["Sr", "3f", 0.3618, 0, 0], ["Ca", "3g", 0.6927, 0, 0.5], ["P", "2e", 0, 0, 0.194], ["P", "4h", "1/3", "2/3", 0.3093]], "relaxed_in": "r²SCAN+rVV10", "starting_structure": "a calculated one, made by putting other elements into a structure from the Materials Project or the Crystallography Open Database and relaxing it with the learned potential PET-OMat"}, "values": {"host_band_gap_eV": 1.14, "stable_charges": null, "transition_levels": [{"charges": "0/-2", "above_valence_band_eV": null, "below_conduction_band_eV": null}]}, "ground_state": {"method": "r²SCAN+rVV10", "program": "our DFT code", "energy_above_hull_meV_per_atom": 0, "magnetic_order": "none"}, "notes_on_the_results": {"notes": ["VASP then ran HSE06 on three of the defect's structures and on the perfect cell, with the atoms held. Those are the states that were stable in r²SCAN or might become so, and the hybrid hasn't tested any other charge. The valence-band top is the perfect cell's highest level, moved by r²SCAN's step from its k-point to the true top, and the gap of 1.1 eV is HSE06's by our DFT code.", "The study in r²SCAN has these doubts. A separate search, for the crystal's doping limits, found this defect lower, with a formation energy at the valence-band top of 2.74 eV at a charge of −1. So which charges are stable isn't settled, nor is any level or energy that this undercuts. Two or more of the vacancy's holes can bond the anions around it in many ways, and the search began from few of those. In our tests on cations' vacancies a wider one lowered some states by over 1 eV, and changed the stable charges of 25 of 38, mostly by adding a positive one low in the gap. So at the charges that hold that many holes the energy may be too high, and a stable charge or a level may be missing or wrong. Whether a charge more positive than −1 is stable isn't known, since that turns on an energy that this method can't give. The hybrid ran only on its structures, so a level beside a charge of 0, −1 and −2 isn't settled here either.", "As the Fermi level rises through the gap, the defect's charge seems to go from 0 to −2. (0/−2) isn't settled: at a charge of −1, its hole might trap itself in so polar a crystal, and no distortion that would trap it was calculated. The charge of 0 may not be stable at all, since the state at a charge of −1 may lie lower. No positive state was found to be stable in the gap (though the crossing (+1/0) lies only 0.03 eV inside the valence band).", "Counting from the valence-band top, the study from r²SCAN+rVV10's energies, in the same gap, has (0/−2) unsettled at 0.35 eV. Not all of that study's levels are settled.", "At a charge of 0, with two unpaired electrons, its 6 nearest P (at first 3.04 to 3.10 Å away) move about 0.05 Å outwards. At a charge of −2, its 6 nearest P (at first 3.04 to 3.10 Å away) move about 0.1 Å outwards.", "These further numbers aren't settled. By HSE06's own states, at +1, 0 and −2, (0/−2) lies 0.37 eV above the valence-band top.", "The remaining notes are on the crystal's structure and ground state.", "At its size, the gap in r²SCAN+rVV10 is typically 20 to 40% too narrow, by our tests, and can be under half the real one."], "on_the_method": {"known_error": "This sort of defect wasn't checked systematically, but donors' levels deeper than 0.1 eV were 0.3 eV from measured ones on average, and anion vacancies' 0.5 eV."}}, "run_times": {"this_property": ["Our DFT code, r²SCAN single point, 2 runs (12 atoms): 8 s (36 k-points) and 18 s (175 k-points) on 4 vCPUs (AMD EPYC).", "Our DFT code, r²SCAN single point with band energies (12 atoms, 96 k-points, bands at 65 k-points): 12 s on 16 vCPUs (AMD EPYC).", "Our DFT code, r²SCAN single point with band energies, 2 runs (12 atoms, 96 k-points): 12 s (bands at 6 k-points) and 19 s (bands at 22 k-points) on 4 vCPUs (AMD EPYC).", "Our DFT code, HSE06 single point with band energies (12 atoms, 80 k-points, bands at 6 k-points): 1.9 min on 16 vCPUs (Intel Xeon).", "Our DFT code, r²SCAN single point with band energies (12 atoms, 80 k-points, bands at 4 k-points): 12 s on 4 vCPUs (Intel Xeon).", "Our DFT code, r²SCAN DFPT Γ-point phonons, permittivity and Born charges with their ground state (12 atoms, 96 k-points, further k-points of its own for the field's response): 1.7 min on 16 vCPUs (Intel Xeon).", "pydefect, finite-size charge corrections, 14 runs: 2 to 4 s each on 4 vCPUs, summing to 32 s.", "Its runs, timed or not, include those on the perfect crystal, and the semilocal search for the defect's structures."]}}